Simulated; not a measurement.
{"material": "amorphous Si₆₈Nb₂₇La₅ oxide", "family": "optical oxide films and glasses", "design": {"base": "Si", "second": "Nb", "second_percent": 27, "third": "La", "third_percent": 5, "fourth": null, "fourth_percent": 0}, "nominal_atomic_percent": {"La": 1.61, "Nb": 8.68, "O": 67.85, "Si": 21.86}, "method": "The learned potential PET-MAD-S 1.6 cooled 6 melts of about 98 atoms (starting temperature 4100 to 4500 K) at 90 to 99 K/ps, with its pressure corrected to DFT's, to 45% of their starting temperature, and then to 300 K in a few ps. r²SCAN+rVV10 then relaxed each glass's atoms and volume at 0 K. Springs kept the hot anions from pairing. So fast a quench leaves more disorder than a real glass has, and the composition may really crystallise or unmix. VASP then calculated the cells in r²SCAN+rVV10 at one k-point, without spin. A cell counts as relaxed if no force is over 0.15 eV/Å. A learned potential proposes how the ions follow a strain or a field, and directions in which it slides are pinned. That can leave one cell's modulus a fifth too high. The moduli are Voigt's averages, an upper bound. Neighbours are counted within 1.32 times the cation's usual distance to its three nearest anions, and their means are over the cations. The mean bond length averages each kind of bond's median. The formation energy is from the elements' crystals and molecules, whose runs had their own cutoff and k-meshes, with no correction. The electrons' responses are plain r²SCAN's. The spectrum is of independent electrons on a finer mesh, with the empty bands raised by HSE06's shift. Tauc's line is fitted where α is 30,000 to 200,000 per cm, and no gap is given where it ends well below the cells' lowest transitions. The index is at 633 nm, from ε∞ in a finite field, with that spectrum's dispersion.", "check_against_measurements": {"summary": "Against measurements on dense films and bulk glasses of oxides and oxynitrides, this method's mean error, and its root-mean-square error in a change, were: density 1% low and 5% (45 cases); Young's modulus 18% low and 21% (29 cases); index 1% high and 3% (34 cases); dielectric constant κ 3% low and 37% (76 cases); Tauc gap 13% low and 23% (31 cases, and 1 with no value). Over amorphous materials of all sorts, they were 1% high and 2% for 50 bond lengths, and 1% high and 13% for 53 coordination numbers. No formation energy or thermal conductivity was compared.", "properties": {"density": {"bar": "met", "least_change_taken_as_resolved": "12%"}, "Young's modulus": {"bar": "missed, with an error in a change of 21% (23% among films), against a bar of 11% and 64% for predicting no change", "least_change_taken_as_resolved": "26%"}, "refractive index": {"bar": "missed, with an error in a change of 4.1% among films, against a bar of 3.5% and 19% for predicting no change", "least_change_taken_as_resolved": "7%"}, "dielectric constant κ": {"bar": "missed, with an error in a change of 37% (45% among films), against a bar of 15% and 90% for predicting no change", "least_change_taken_as_resolved": "57%"}, "Tauc gap": {"bar": "missed, with an error in a change of 23%, against a bar of 9% and 39% for predicting no change", "least_change_taken_as_resolved": "26%"}, "mean bond length": {"bar": "missed, with an error in a change of 2.7% among films, against a bar of 2% and 22% for predicting no change", "least_change_taken_as_resolved": "4%"}, "mean coordination number": {"bar": "missed, with an error in a change of 13% (15% among films), against a bar of 10% and 69% for predicting no change", "least_change_taken_as_resolved": "17%"}}}, "density_g_per_cm3": {"mean": 2.887, "standard_error": 0.076, "cells": 6}, "youngs_modulus_gpa": {"mean": 49.768, "standard_error": 3.086, "cells": 6}, "refractive_index": {"mean": 1.646, "standard_error": 0.021, "cells": 4}, "static_dielectric_constant": {"mean": 6.892, "standard_error": 0.48, "cells": 4}, "tauc_gap_ev": {"mean": 4.924, "standard_error": 0.074, "cells": 4}, "mean_coordination": {"mean": 4.354, "standard_error": 0.035, "cells": 6}, "mean_bond_length_angstrom": {"mean": 1.772, "standard_error": 0.011, "cells": 6}, "formation_energy_ev_per_atom": {"mean": -2.95, "standard_error": 0.012, "cells": 6}, "reuss_lower_bound_on_youngs_modulus_gpa": 36.115, "neighbours": {"La": {"O": {"number": 6.333, "median_distance_angstrom": 2.487}}, "Nb": {"O": {"number": 4.902, "median_distance_angstrom": 1.921}}, "O": {"La": {"number": 0.143, "median_distance_angstrom": 2.487}, "Nb": {"number": 0.627, "median_distance_angstrom": 1.921}, "Si": {"number": 1.293, "median_distance_angstrom": 1.621}}, "Si": {"O": {"number": 4.0, "median_distance_angstrom": 1.621}}}, "spectrum": {"note": "Near and below the gap it includes the defect states that so fast a quench leaves.", "photon_energy_ev": [3.9, 4.4, 4.9, 5.4, 5.9, 6.4, 6.9, 7.4, 7.9], "epsilon_2": [0.0, 0.003, 0.033, 0.31, 1.149, 1.636, 1.776, 1.615, 1.647]}, "notes_on_the_results": {"remarks": ["HSE06's highest filled and lowest empty levels at Γ, which may be a defect's, lie 4.27, 5.08, 4.75, 4.87 eV apart in the cells. It puts the six levels on each side of the gap 1.15 eV further apart, on average, than r²SCAN does.", "Tauc's line is fitted to the cells' mean r²SCAN spectrum of independent electrons, raised by that much, where α is 30,000 to 200,000 cm⁻¹. α first reaches 10,000 cm⁻¹ at 5.10 eV and 100,000 cm⁻¹ at 5.65 eV.", "The cells' own indices are 1.632, 1.650, 1.600, 1.699, and those cells' mean density is 2.908 g/cm³."]}, "run_times": ["melt and quench on the learned potential PET-MAD-S 1.6 (with VASP's single points, to correct its pressure), 6 runs (96 to 100 atoms): 4,850 to 5,564 s each on 4 vCPUs (AMD EPYC, Intel Xeon).", "r²SCAN+rVV10 relaxation in VASP, 6 runs (96 to 100 atoms): 460 to 1,530 s each on 16 vCPUs (AMD EPYC, Intel Xeon).", "r²SCAN response to a field in VASP, 4 runs (96 to 100 atoms): 2,442 to 6,487 s each on 16 vCPUs (AMD EPYC).", "r²SCAN response to a field in VASP (again, by damped steps, as the Born charges had missed their sum rule), 3 runs (99 to 100 atoms): 1,893 to 5,997 s each on 16 vCPUs (AMD EPYC, Intel Xeon).", "r²SCAN+rVV10 force constants in VASP, 4 runs (96 to 100 atoms): 515 to 1,089 s each on 16 vCPUs (AMD EPYC).", "r²SCAN+rVV10 elastic constants in VASP, 6 runs (96 to 100 atoms): 871 to 1,275 s each on 16 vCPUs (AMD EPYC, Intel Xeon).", "HSE06 levels in VASP, 4 runs (96 to 100 atoms): 202 to 376 s each on 16 vCPUs (AMD EPYC, Intel Xeon).", "r²SCAN optical spectrum in VASP, 4 runs (96 to 100 atoms): 651 to 1,200 s each on 16 vCPUs (AMD EPYC)."]}